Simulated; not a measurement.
{"film": "amorphous In–Al oxide (In:Al = 2:1)", "defect": "an oxygen vacancy", "series": "Oxygen vacancies in amorphous In–Al oxide (In:Al = 2:1), from site to site", "method": "Plane-wave PAW DFT in our DFT code, at the one k-point (¼, ¼, ¼) and at the film's own fixed lattice. r²SCAN found the structures, with the middle of a smooth cutoff at 330 eV in the searches and then at 540 eV. HSE06, DD-PBE0 and HISS are single points at those structures, at 510 eV. DD-PBE0 has 1/ε∞ = 0.284 of exact exchange, by the film's calculated ε∞, and HISS is a double range-separated hybrid. An even number of electrons was relaxed without spin, and then tested for a lower magnetic state in r²SCAN, but in the hybrids only at saddles with a narrow gap. \"HSE06, relaxed\" is no single point, but has each structure converged again in HSE06. At each charge DFT relaxed starting structures about the site, and for a full shell that stayed there a learned potential proposed more. The lowest form at the site was taken, which needn't be the lowest in the cell. Where hops were searched, it then settled, step by step, into any lower minimum that it reaches with its electrons kept, either over less than 0.2 eV or, if that minimum is no hop away, by a way no higher than its lowest hop. Values are for the settled form unless they say otherwise. A vacancy lies at that O site of the perfect film which is left over when all O are matched to those by the least movement, so it can move while trapped electrons stay on some of the same metals. An ionised one often settles at another site, and its main level then includes that move. Annealing, which wasn't done, would let an ionised one find lower sites and the glass close up further about it, and so raise its levels. Where no other start held two electrons, some moved metals or an O by 1 to 3 Å to make room for them, and how fast such a form arises is unknown. A formation energy has the Fermi level at the conduction edge, counts O from ½O₂ and H from ½H₂ at rest, and has Kumagai and Oba's correction for a charge's images. A level (q/q′) is the Fermi level at which those charges tie. Levels are counted from the same method's conduction edge in the perfect cell, with its atoms at rest, so a negative one is in the gap and a positive one in the band. That edge is at Γ, from a 2×2×2 mesh. Electrons that spread over more than a quarter of the atoms are the band's, and give no value. Atoms' shares and charges, lengths and harmonic wavenumbers are r²SCAN's. A free energy adds the ideal gas and three modes for each atom that comes or goes, and no other change in the film's vibrations or edges. To see whether the glass itself had relaxed, each full shell's form was undone, with any missing O put back in the best of up to 25 holes. A form one hop away wasn't, and may include such a gain. It's the end of one of the lowest few hops, and others may end lower. A metal counts as bonded to O and to H within 2.65 and 2.45 Å for In and 2.35 and 2.2 Å for Al. A bond to O is broken or made if it passes that by 0.15 Å on both sides. Coordinates are in Å from the O, the vacant site, the H or the middle of two H.", "film's_making": "The film is modelled by 6 cubic and periodic cells of 150 atoms, with no surface and no hydrogen of their own. They're fully oxidised (In at +3, Al at +3), so no cation dopes them, and they have no carriers. A learned potential cooled each from a melt, at 30 K/ps from 1,900 to 700 K, at no pressure. Its cations began mixed at random, and cells so small can't show whether they would separate. r²SCAN relaxed the cells to zero pressure, though a cube keeps a shear stress, mostly of 1 to 2 GPa, and aged them: it put a vacancy (neutral, and +2) or a proton at each O, or a hydride beside each metal atom, relaxed, undid that and relaxed again, and kept forms that were over 0.04 eV lower with no O–O or metal–metal bond. A wider search can still find lower ones. A sputtered or ALD film isn't made so, and its structure may differ.", "known_errors": "A random sample of defects was repeated, across some tens of amorphous oxides of In or Sn with various other cations. At the same structures, 34 r²SCAN levels differed in VASP by 0.03 eV, and 70 formation energies by 0.05 (root mean squares; 2 and 4% of the gap). From each method's conduction edge, 136 levels lay on average 0.53 eV higher in r²SCAN than in the RPA with G₀W₀'s edge, and 0.38 higher in HSE06 (20 and 14% of G₀W₀'s gap). DD-PBE0's and HISS's differed from the RPA's by 2 and 4% of it (root mean squares), though their gaps are 19 and 23% wider. None of those was a one-electron level, or that of a hydroxyl's own search. The following tests are of the same methods in amorphous In–Ga–Zn oxides, and not in this film. At 34 sites r²SCAN's search was repeated with twice the effort and another seed. Of their 60 forms, 49 kept their energy within 0.05 eV. Seven came out lower, by up to 0.4 eV (about 30% of r²SCAN's gap), and four higher, by up to 0.75. Forms in five compositions were relaxed again in cells eight times as large, in r²SCAN at the lower cutoff and with no new search. Some bare vacancies then gave their electrons to the band, and fell by 0.4 to 1.5 eV (30% of r²SCAN's gap or more), so the small cell can hold forms that a film wouldn't. They were all three neutral ones whose filled level lay within 0.3 eV of the conduction edge, three of 13 from there to 0.7, and seven of nine at +1 within 0.6, but none of 13 deeper forms. With electrons kept at the defect, 39 levels moved by 0.05 eV (root mean square; 4% of that gap), and 81 formation energies by 0.06, but 20 others, in which more than five atoms move over 0.5 Å, by 0.18 (15%). Where the ionised vacancy barely stays at its site, how far it settles depends on the search. ", "lab_check": "Nothing that this method gives for defects in this film has been checked against measurements. Against six measured amorphous oxides with Sn or Mg, HSE06's gaps were on average 31% too narrow, and HISS's and DD-PBE0's 12 and 15% off (root mean squares). What follows is of the same method in oxides of In, Ga and Zn alone. We found no measured thermodynamic level or formation energy of this defect in an amorphous film, so those and their trends with composition are unchecked. In crystalline ZnO, each method makes the vacancy deep, with no stable +1 charge, as is observed. Its filled level's depth there was 32% (1.0 eV) less than its absorption peak's energy in HSE06, which misses our bar of 0.8 eV, and 9 to 11% less in DD-PBE0 and HISS. With no bar set, 53 neutral vacancies' filled levels in amorphous InGaZnO₄ were compared with the mean optical depths of states in two sorts of transistor, which were put down to vacancies only by comparison with DFT. On average HSE06's were 17 and 31% too shallow, DD-PBE0's 36 and 13% too deep, and HISS's within 15%. HSE06's gap of amorphous InGaZnO₄ is 21% under measured ones, and DD-PBE0's and HISS's are 8 to 9% over.", "cell": {"atoms": "In40 Al20 O90", "side_Å": 12.43, "film's_density_g/cm³": 5.73}, "site": "cell 5, site 133 (In4), an O that was chosen at random, apart from its cell's others, but its defect then led to a lower form of the cell, in which it needn't be a typical one", "that_O_in_the_perfect_film": {"its_metals_(and_how_many_O_each_has)": "In at 2.13 Å (6 O), In at 2.17 Å (5 O), In at 2.17 Å (6 O), In at 2.19 Å (6 O)", "Bader_charge_e": -1.29, "electron's_potential_energy_over_the_mean_at_O_eV": -0.24, "atoms_within_3.5_Å_xyz": "O 0.00 0.00 0.00; In -0.74 1.13 1.65; In -0.16 -1.95 0.95; In -0.25 -0.20 -2.15; In 2.19 0.14 0.05; O -0.43 -2.44 -1.26; O 1.86 -1.75 1.09; O 1.86 -0.70 -2.01; O 1.35 1.21 2.32; O -0.94 2.83 0.16; O -0.54 -0.84 2.83; O -2.80 0.71 1.05; O 2.38 2.16 -0.53; O -2.37 -0.02 -2.26; O -0.14 1.80 -2.89"}, "cell's_gap_eV": {"r²SCAN": 1.64, "HSE06": 2.66, "DD-PBE0": 3.69, "HISS": 3.61, "HSE06, relaxed": 2.71}, "calculated_static_permittivity_in_the_correction": 13.7, "charges": [{"charge": "+2", "starting_structures": "29, of which 4 went to another place or bonding", "has_settled_at_another_O_site": {"its_metals_(and_how_many_O_each_has)": "In at 2.13 Å (6 O), In at 2.22 Å (6 O), In at 2.27 Å (6 O), In at 2.29 Å (6 O)", "Bader_charge_e": -1.3, "electron's_potential_energy_over_the_mean_at_O_eV": 0.05}, "from_the_chosen_site_Å": 2.99, "film's_change": {"furthest_move": "O by 2.25 Å", "move_over_0.5_Å": "3 O and 1 In", "bonds_broken": "4 In–O", "bonds_made": "5 In–O"}, "atoms_within_3.5_Å_xyz": "In 2.08 0.80 -0.22; O 0.95 -2.05 -0.29; O -0.44 -0.06 2.26; In -2.15 0.23 1.04; O 1.05 1.09 -2.00; In -0.87 -0.01 -2.40; In 0.19 -2.07 1.65; O -2.44 -0.24 -1.02; O -1.86 -2.13 0.97; O -2.07 2.31 0.62; O 1.39 3.07 -0.12; O 0.77 -1.08 -3.23", "formation_energy_eV": {"r²SCAN": 3.79, "HSE06": 3.97, "DD-PBE0": 4.91, "HISS": 5.16, "HSE06, relaxed": 4.01}, "of_which_the_images'_correction_in_r²SCAN_eV": 0.33, "a_lower_form_one_hop_away": {"hop": "the vacancy moves", "barrier_in_r²SCAN_eV": 0.27, "formation_energy_eV": {"r²SCAN": 3.33, "HSE06": 3.47, "DD-PBE0": 4.39, "HISS": 4.53, "HSE06, relaxed": 3.53}}, "formation_energy_at_the_chosen_site,_before_it_settles_eV": {"r²SCAN": 4.01, "HSE06": 4.17, "DD-PBE0": 5.12, "HISS": 5.36, "HSE06, relaxed": 4.21}}, {"charge": "+1", "starting_structures": "5, of which 5 gave electrons to the conduction band", "no_form": "r²SCAN found none here, and the hybrids weren't tried."}, {"charge": "0", "starting_structures": "36, of which 1 trapped their charge elsewhere in the film", "trapped_electrons": {"of_the_highest_filled_level": "In with 5 O has 19% (and gains 0.56 e), In with 5 O has 11% (and gains 0.30 e), In with 5 O has 7% (and gains 0.19 e)", "closest_of_those_metals": "In–In at 3.08 Å, against 3.48 in the perfect film"}, "film's_change": {"furthest_move": "In by 1.44 Å", "move_over_0.5_Å": "1 In and 1 O", "bonds_broken": "1 In–O", "bonds_made": "2 In–O"}, "atoms_within_3.5_Å_xyz": "In -0.69 0.89 1.45; In 2.00 0.11 0.17; In -0.26 -0.21 -2.10; O 1.65 -1.75 1.20; O -0.45 -2.30 -1.36; O 1.85 -0.68 -1.93; O -0.94 2.78 0.07; O 1.44 1.11 2.36; O -2.82 0.64 1.02; O -0.51 -0.89 3.06; O 2.42 2.13 -0.49; O -2.38 0.09 -2.25; O -0.13 1.79 -2.91; In 0.04 -2.74 2.16", "trapped_electrons'_Kohn–Sham_level_eV": {"r²SCAN": -0.23, "HSE06": -0.58, "DD-PBE0": -1.4, "HISS": -0.86, "HSE06, relaxed": -0.83}, "formation_energy_eV": {"r²SCAN": 4.14, "HSE06": 4.0, "DD-PBE0": 4.14, "HISS": 4.68, "HSE06, relaxed": 3.98}}], "level_(+2/0)_from_the_conduction_edge_eV": {"r²SCAN": 0.17, "HSE06": 0.02, "DD-PBE0": -0.39, "HISS": -0.24, "HSE06, relaxed": -0.01}, "that_level_with_the_lower_forms_one_hop_away_eV": {"r²SCAN": 0.41, "HSE06": 0.27, "DD-PBE0": -0.13, "HISS": 0.08, "HSE06, relaxed": 0.23}, "stable_charge_at_the_conduction_edge,_before_any_hop": {"r²SCAN": "+2", "HSE06": "+2", "DD-PBE0": "0", "HISS": "0", "HSE06, relaxed": "0"}, "those_methods_agree_on_it": false, "levels_with_every_charge_at_the_chosen_site_eV": {"(+2/0)": {"r²SCAN": 0.07, "HSE06": -0.08, "DD-PBE0": -0.49, "HISS": -0.34, "HSE06, relaxed": -0.11}}, "notes": ["Adding this defect and undoing it lowered the cell by 0.08 eV in r²SCAN, so the search began again from the lower cell, in which the chosen O may have moved, and all values are counted from that.", "At charge 0, in r²SCAN, the highest filled level lies over the conduction edge or within 0.3 eV of it, so in a larger cell the band may take its electrons.", "At charge 0, a start whose charge was trapped further off, and so doesn't count as this defect's, lay 0.8 eV lower in the search.", "In HISS and relaxed HSE06, the other charge is the stable one after that hop."], "note_on_the_runs": "A run of rough relaxations has up to four, with the time of all and the steps of the longest.", "run_times": ["rough r²SCAN relaxations of a search, in our DFT code, 71 runs (149 to 150 atoms): 47 to 1,151 s each on 4 vCPUs (AMD EPYC, Intel Xeon).", "relaxations with a learned potential, and not DFT, 4 runs (149 atoms): 3 to 6 s each on one shared H100.", "r²SCAN relaxation and single point, in our DFT code, 5 runs (149 to 150 atoms): 113 to 557 s each on 8 vCPUs (AMD EPYC, Intel Xeon).", "single points in HSE06, DD-PBE0, HISS, with the search for lower states, in our DFT code, 4 runs (149 to 150 atoms): 33 to 39 s each on one H100.", "HSE06 relaxation and single point, in our DFT code, 4 runs (149 to 150 atoms): 18 to 27 s each on one H100.", "the molecule O₂ in each method, in our DFT code (2 atoms): 44 s on one H200.", "r²SCAN force constants by finite differences, in our DFT code (150 atoms): 297 s on 8 vCPUs (Intel Xeon).", "single points in r²SCAN, HSE06, DD-PBE0, HISS, with the search for lower states, in our DFT code (150 atoms): 91 s on one H100.", "single points in HSE06, with the search for lower states, in our DFT code (150 atoms): 30 s on one H100."]}